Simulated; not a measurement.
{"title": "On HfF₄(-111), one Hf atom takes 1 acac in exchange for the surface's halide", "sort": "ligand exchange", "process": "A model of a step in thermal atomic layer etching. Materials and reagents are varied systematically, so this pair needn't be a known or workable etch.", "surface": "HfF₄(-111). The reacting atom is one of the top Hf atoms, chosen for its low coordination. It starts with 6 F as neighbours, of which 2 F are terminal.", "notation": "Each energy is that of its equation's right side less the left, so it's negative where energy is released. What isn't in square brackets is a gas. acac is acetylacetonate.", "series": [{"series": "On fluorides and fluorinated surfaces, a metal atom takes 1 acac in exchange for the surface's halide", "what_changes": "the surface", "here": "HfF₄(-111)"}, {"series": "On surfaces of HfF₄, a metal atom takes 1 acac in exchange for the surface's halide", "what_changes": "the face or the site", "here": "HfF₄(-111)"}, {"series": "On HfF₄(-111), one Hf atom takes 1 of an anionic ligand in exchange for the surface's halide", "what_changes": "the ligand", "here": "acac"}, {"series": "On HfF₄(-111), one Hf atom takes one acac after another", "what_changes": "their number", "here": 1}], "method": {"slab": "The slab was cut from the crystal, at r²SCAN+rVV10's lattice, as a stoichiometric and nonpolar one whose ending the learned potential PET-MAD chose. Both its sides were relaxed in r²SCAN+rVV10 before its lowest atoms were held. For this record DFT relaxed all but the 69 held atoms of the slab's 195 (Hf₃₉F₁₅₆), in a periodic cell of 12.51 by 15.25 Å at 111° (1.78 nm²) that is 35 Å high.", "dft": "Plane-wave PAW DFT in our DFT code, with a cutoff of 570 eV (around which the plane waves fade out), the Γ point alone, Gaussian smearing of 0.02 eV and a dipole correction. Each gas is one molecule in a box, at the same cutoff. Structures were converged on r²SCAN+rVV10's own forces, to 0.03 eV/Å unless a doubt says otherwise, by our optimiser, in which a learned potential only chooses the next point. Each energy is then a single point with a search for lower electronic states, magnetic ones included. The values in HSE06-D3(BJ), rev-vdW-DF2, RPBE and ωB97M-V are such single points on r²SCAN+rVV10's structures, and not those methods' own minima or saddles. RPBE has no dispersion term, so can put a state that dispersion binds, as it does a large adsorbed molecule, far too high.", "search": "Each changed surface was searched with the potential PET-MAD-S 1.6, learned from r²SCAN without spin, with D3(BJ) added, in 144 to 480 relaxations from random starts, short hot dynamics, ligands placed anew and hops of anions. Only forms in which every ligand is whole and bonded to the reacting atom, and no other metal atom has moved by over 1.6 Å, were counted. Those counts include a deeper search, from new starts and with more moves of anions, for the surface without its Hf atom and 4 F. The vacancy was also searched without the limit on moves, which gained 0.1 eV at most. Molecules' shapes and spins were searched with the learned potential OrbMol-v2. DFT relaxed the lowest one or few of each, and its own lowest is given. A lower form may exist.", "crystal": "The bulk crystal is HfF₄ in the space group C2/c, relaxed in r²SCAN+rVV10, with a 3×3×4 mesh of k-points."}, "known_errors": ["This sort missed our check against the temperatures at which chlorosilanes and TiCl₄ begin to etch fluoride powders, which tests only an order. Over 17 cases, the energy of an atom's whole removal from one flat face in r²SCAN+rVV10 put 28 of 38 like pairs (74%) in the measured order, where the mark was 75% and chance gives 50%. Those cases rest on seven slabs, and no other ligand or sort of surface was tested.", "A search with twice the effort and another seed led DFT to a form of one of the changed surfaces over 0.1 eV lower in 11 of 46 repeated cases (by up to 1.33 eV). Those repeats were made without any deeper search. On halides, slabs with 1.5 to 2.1 times the atoms changed 12 cases' energies by 0.076 eV on average (2.1% of their mean size), and by at most 0.22. VASP, on the same structures and where it found the same total moments, changed 26 cases' energies by 0.035 eV on average (1.3% of their mean size), and by at most 0.18. A finer k-mesh changed 24 cases' energies by 0.007 eV on average (0.2% of their mean size), and by at most 0.08.", "With two or more ligands on the atom, one search alone can miss a far lower form. ", "Molecules and crystals passed our check of the changes between like cases, against measured or tabulated enthalpies, which include the vibrations that these energies lack. r²SCAN+rVV10's mean errors, with their shares of the enthalpies' mean size, were 0.17 eV (5%) for 19 sublimations of halides, 0.10 eV (9%) for 13 gaseous dimers and adducts, 0.31 eV (33%) for 9 gas reactions that each exchange two to four F for Cl (half of it from InF₃ alone) and 0.33 eV (35%) for 4 reactions that form gaseous acetylacetonates. In the first two groups its values mostly lie above the enthalpies. On r²SCAN+rVV10's structures the four shares were 4, 8, 50 and 52% in HSE06-D3(BJ); 11, 10, 39 and 46% in rev-vdW-DF2; 43, 42, 41 and 53% in RPBE; 4, 5, 35 and 24% in ωB97M-V.", "Energies are electronic ones, extrapolated to no smearing, with no zero-point, thermal or entropy terms and no spin–orbit coupling. They hold for this slab and coverage, and the slab's size wasn't varied for this case.", "These are differences between minima. No barrier was calculated, nor any decomposition of the ligands, and each gas is the one written molecule, though some would condense or form larger ones."], "values": [{"quantity": "energy to take up the last ligand from its acid", "definition": "[the starting surface] + Hacac → [the surface with 1 acac on its Hf atom and 1 F fewer] + HF", "eV": {"r²SCAN+rVV10": -0.87, "HSE06-D3(BJ)": -0.87, "rev-vdW-DF2": -0.67, "RPBE": 0.13, "ωB97M-V": -0.95}, "agreement": "The 4 methods with dispersion agree on the sign, and span 0.28 eV, or 32% of r²SCAN+rVV10's value. RPBE, without dispersion, has the opposite sign to r²SCAN+rVV10."}, {"quantity": "energy for the atom to leave with its ligands", "definition": "[the surface with 1 acac on its Hf atom and 1 F fewer] → [the surface without its Hf atom and 4 F] + HfF₃(acac)", "eV": {"r²SCAN+rVV10": 3.53, "HSE06-D3(BJ)": 3.37, "rev-vdW-DF2": 2.85, "RPBE": 1.08, "ωB97M-V": 3.53}, "agreement": "The 4 methods with dispersion agree on the sign, and span 0.68 eV, or 19% of r²SCAN+rVV10's value. RPBE, without dispersion, has the same sign as r²SCAN+rVV10."}, {"quantity": "energy for the atom to leave as its plain halide", "definition": "[the starting surface] → [the surface without its Hf atom and 4 F] + HfF₄", "eV": {"r²SCAN+rVV10": 2.96, "HSE06-D3(BJ)": 2.79, "rev-vdW-DF2": 2.35, "RPBE": 1.16, "ωB97M-V": 2.95}, "agreement": "The 4 methods with dispersion agree on the sign, and span 0.61 eV, or 21% of r²SCAN+rVV10's value. RPBE, without dispersion, has the same sign as r²SCAN+rVV10."}, {"quantity": "energy of the whole removal from this site", "definition": "[the starting surface] + Hacac → [the surface without its Hf atom and 4 F] + HfF₃(acac) + HF", "eV": {"r²SCAN+rVV10": 2.66, "HSE06-D3(BJ)": 2.5, "rev-vdW-DF2": 2.17, "RPBE": 1.21, "ωB97M-V": 2.57}, "agreement": "The 4 methods with dispersion agree on the sign, and span 0.49 eV, or 18% of r²SCAN+rVV10's value. RPBE, without dispersion, has the same sign as r²SCAN+rVV10."}, {"quantity": "energy of the whole removal from the bulk crystal", "definition": "[one Hf atom's share of the bulk crystal] + Hacac → HfF₃(acac) + HF", "eV": {"r²SCAN+rVV10": 2.43, "HSE06-D3(BJ)": 2.09, "rev-vdW-DF2": 1.8, "RPBE": 0.53, "ωB97M-V": 2.39}, "agreement": "The 4 methods with dispersion agree on the sign, and span 0.63 eV, or 26% of r²SCAN+rVV10's value. RPBE, without dispersion, has the same sign as r²SCAN+rVV10."}, {"quantity": "energy to take up the last ligand from another reagent", "definition": "[the starting surface] + Sn(acac)₂ → [the surface with 1 acac on its Hf atom and 1 F fewer] + SnF(acac)", "eV": {"r²SCAN+rVV10": -1.1, "HSE06-D3(BJ)": -1.09, "rev-vdW-DF2": -0.94, "RPBE": -0.44, "ωB97M-V": -1.1}, "agreement": "The 4 methods with dispersion agree on the sign, and span 0.16 eV, or 15% of r²SCAN+rVV10's value. RPBE, without dispersion, has the same sign as r²SCAN+rVV10."}, {"quantity": "energy of the whole removal from this site by that reagent", "definition": "[the starting surface] + Sn(acac)₂ → [the surface without its Hf atom and 4 F] + HfF₃(acac) + SnF(acac)", "eV": {"r²SCAN+rVV10": 2.43, "HSE06-D3(BJ)": 2.27, "rev-vdW-DF2": 1.91, "RPBE": 0.64, "ωB97M-V": 2.42}, "agreement": "The 4 methods with dispersion agree on the sign, and span 0.52 eV, or 21% of r²SCAN+rVV10's value. RPBE, without dispersion, has the same sign as r²SCAN+rVV10."}], "states": {"about": "All of these are r²SCAN+rVV10's, unless a key names another method. An atom's number is its place in the cell, and a bonded neighbour is any atom within about 1.3 times the sum of the covalent radii. A slab's gap and edges are those of the whole thin slab at its k-points, surface states and underside included, so they aren't the material's own. Where a molecule has no bound empty level, its LUMO is a state of its box. The dipole is the whole cell's, and is positive where its positive end is on top. Numbers differ from state to state. Positions are those of the reacting atom, its ligands and their bonded neighbours, or of the atoms around a vacancy, with the vacuum along +z.", "each": [{"state": "the starting surface", "formula": "Hf₃₉F₁₅₆", "bonded_neighbours_Å": {"Hf13": "F174 1.88, F175 1.88, F153 2.07, F76 2.08, F77 2.09, F82 2.13"}, "bonds_that_tie_it_to_the_surface_Å": {"Hf13": [2.07, 2.08, 2.09, 2.13]}, "bader_charges_e": {"Hf13": 2.89}, "gap_eV": {"r²SCAN+rVV10": 6.02, "HSE06-D3(BJ)": 7.61}, "band_edges_from_the_vacuum_eV": {"r²SCAN+rVV10": {"highest_filled": -10.51, "lowest_empty": -4.49}, "HSE06-D3(BJ)": {"highest_filled": -11.7, "lowest_empty": -4.09}}, "dipole_e_Å": -0.11, "positions_Å": "Hf13 6.33 10.29 19.48; F76 5.63 12.05 18.63; F77 7.32 10.35 17.64; F82 4.81 9.64 18.13; F153 6.89 8.31 19.21; F174 7.81 11.00 20.38; F175 5.08 10.06 20.86"}, {"state": "the surface with 1 acac on its Hf atom and 1 F fewer", "formula": "Hf₃₉C₅H₇O₂F₁₅₅", "other_starts_relaxed_by_dft_lie_higher_by_eV": [0.04, 0.08], "bonded_neighbours_Å": {"Hf13": "F174 1.88, F82 2.12, F77 2.13, F153 2.18, F76 2.18, O201 2.05, O195 2.06"}, "bonds_that_tie_it_to_the_surface_Å": {"Hf13": [2.12, 2.13, 2.18, 2.18]}, "ligands'_bonds_to_metal_atoms_Å": ["acac: O195–Hf13 2.06, O201–Hf13 2.05"], "rise_from_its_starting_place_Å": 0.05, "bader_charges_e": {"Hf13": 2.87, "O195": -1.24, "O201": -1.24, "sum over the ligands": -0.55}, "gap_eV": {"r²SCAN+rVV10": 3.41, "HSE06-D3(BJ)": 4.32}, "band_edges_from_the_vacuum_eV": {"r²SCAN+rVV10": {"highest_filled": -7.08, "lowest_empty": -3.67}, "HSE06-D3(BJ)": {"highest_filled": -7.58, "lowest_empty": -3.25}}, "dipole_e_Å": 0.7, "positions_Å": "Hf13 6.28 10.26 19.52; F76 5.59 12.05 18.48; F77 7.31 10.58 17.69; F82 4.78 9.60 18.18; F153 7.15 8.41 18.76; F174 7.81 10.81 20.48; O195 5.59 8.69 20.66; C196 4.50 8.46 21.30; C197 4.26 7.04 21.66; C198 3.60 9.47 21.63; C199 3.87 10.81 21.39; C200 3.00 11.90 21.89; O201 4.92 11.20 20.74; H202 3.41 6.91 22.33; H203 5.17 6.62 22.11; H204 4.07 6.47 20.74; H205 2.69 9.21 22.15; H206 2.91 12.68 21.14; H207 3.48 12.36 22.76; H208 2.02 11.54 22.18"}, {"state": "Hacac", "formula": "C₅H₈O₂", "bonded_neighbours_Å": {"H1": "O8 1.03"}, "bader_charges_e": {"H1": 0.65, "O8": -1.2}}, {"state": "HF", "formula": "HF", "bonded_neighbours_Å": {"H1": "F2 0.92"}, "bader_charges_e": {"H1": 0.72, "F2": -0.72}}, {"state": "the surface without its Hf atom and 4 F", "formula": "Hf₃₈F₁₅₂", "other_starts_relaxed_by_dft_lie_higher_by_eV": [0.0, 0.03, 0.03, 0.12], "bonded_neighbours_Å": {"F170": "Hf32 2.03, Hf9 2.42", "F75": "Hf35 2.17, Hf11 2.18", "Hf9": "8 F at 1.87 to 2.57", "Hf35": "F174 1.87, F149 2.04, F161 2.04, F155 2.13, F139 2.15, F75 2.17, F152 2.21", "Hf32": "F170 2.03, F152 2.04, F79 2.04, F80 2.07, F73 2.10, F154 2.11, F142 2.14", "F149": "Hf35 2.04, Hf20 2.21", "Hf20": "8 F at 1.90 to 2.27"}, "gap_eV": {"r²SCAN+rVV10": 6.05, "HSE06-D3(BJ)": 7.62}, "dipole_e_Å": 0.03, "positions_Å": "Hf9 4.80 12.93 17.19; Hf20 10.87 8.55 17.15; Hf32 4.08 8.89 16.50; Hf35 7.25 6.85 17.81; F75 7.18 8.93 17.17; F149 9.14 7.55 18.10; F170 4.79 10.53 17.47"}, {"state": "HfF₃(acac)", "formula": "HfC₅H₇O₂F₃", "bonded_neighbours_Å": {"Hf1": "F2 1.90, F3 1.90, F4 1.91, O5 2.08, O11 2.13"}, "bader_charges_e": {"Hf1": 2.79, "F2": -0.71, "F3": -0.71, "F4": -0.72, "O5": -1.26, "O11": -1.26}, "homo_lumo_gap_eV": {"r²SCAN+rVV10": 3.88, "HSE06-D3(BJ)": 4.7}, "positions_Å": "Hf1 11.36 8.15 9.77; F2 11.71 8.98 11.44; F3 11.84 6.32 9.69; F4 12.80 8.89 8.75; O5 10.11 9.02 8.35; C6 8.85 9.11 8.13; C7 8.46 9.88 6.92; C8 7.89 8.52 8.95; C9 8.22 7.79 10.10; C10 7.16 7.18 10.95; O11 9.42 7.60 10.47; H12 7.38 9.93 6.78; H13 8.92 9.43 6.04; H14 8.86 10.89 7.00; H15 6.85 8.64 8.69; H16 7.24 7.60 11.96; H17 7.35 6.11 11.04; H18 6.16 7.35 10.56"}, {"state": "HfF₄", "formula": "HfF₄", "bonded_neighbours_Å": {"Hf1": "F5 1.89, F2 1.89, F4 1.89, F3 1.89"}, "bader_charges_e": {"Hf1": 2.78, "F5": -0.69}}, {"state": "Sn(acac)₂", "formula": "SnC₁₀H₁₄O₄", "bonded_neighbours_Å": {"Sn1": "O8 2.15, O22 2.15, O2 2.26, O16 2.26"}, "bader_charges_e": {"Sn1": 1.45, "O22": -1.25}}, {"state": "SnF(acac)", "formula": "SnC₅H₇O₂F", "bonded_neighbours_Å": {"Sn1": "F2 1.96, O9 2.13, O3 2.13"}, "bader_charges_e": {"Sn1": 1.44, "F2": -0.76, "O9": -1.25}}]}, "run_times": ["r²SCAN+rVV10 relaxation in our DFT code, with the learned potential PET-MAD choosing the steps, 14 runs (190 to 208 atoms): 114 to 1,067 s each on 16 vCPUs (AMD EPYC, Intel Xeon).", "r²SCAN+rVV10 single point in our DFT code, with a search for lower electronic states, 14 runs (190 to 208 atoms): 252 to 611 s each on 16 vCPUs (AMD EPYC, Intel Xeon, Intel Xeon 6975P-C).", "search for low forms with the learned potential PET-MAD and D3(BJ), 6 runs (190 to 208 atoms): 4,621 to 8,924 s each on 16 vCPUs (AMD EPYC).", "rev-vdW-DF2 single point in our DFT code, with a search for lower electronic states, 4 runs (190 to 208 atoms): 109 to 341 s each on 16 vCPUs (AMD EPYC, Intel Xeon).", "RPBE single point in our DFT code, with a search for lower electronic states, 4 runs (190 to 208 atoms): 140 to 342 s each on 16 vCPUs (Intel Xeon).", "HSE06-D3(BJ) single point in our DFT code, with a search for lower electronic states (195 atoms): 31 s on one H200.", "ωB97M-V single point in our DFT code, with a search for lower electronic states (195 atoms): 111 s on one H200.", "HSE06-D3(BJ) single point in our DFT code, with a search for lower electronic states, 3 runs (190 to 208 atoms): 33 to 39 s each on one H100.", "ωB97M-V single point in our DFT code, with a search for lower electronic states, 3 runs (190 to 208 atoms): 108 to 140 s each on one H100.", "search for a molecule's low forms with the learned potential OrbMol-v2, 6 runs (2 to 29 atoms): 16 to 932 s each on 8 vCPUs (AMD EPYC, Intel Xeon).", "r²SCAN+rVV10 relaxation of a molecule in our DFT code, with the learned potential OrbMol-v2 choosing the steps, 6 runs (2 to 29 atoms): 12 to 823 s each on 16 vCPUs (AMD EPYC).", "r²SCAN+rVV10 single point of a molecule in our DFT code, with a search for lower electronic states, 4 runs (2 to 16 atoms): 32 to 57 s each on 8 vCPUs (AMD EPYC).", "rev-vdW-DF2 single point of a molecule in our DFT code, with a search for lower electronic states, 4 runs (2 to 16 atoms): 18 to 34 s each on 8 vCPUs (AMD EPYC).", "RPBE single point of a molecule in our DFT code, with a search for lower electronic states, 4 runs (2 to 16 atoms): 9 to 20 s each on 8 vCPUs (AMD EPYC).", "HSE06-D3(BJ) single point of a molecule in our DFT code, with a search for lower electronic states, 5 runs (5 to 29 atoms): 11 to 19 s each on one H200.", "ωB97M-V single point of a molecule in our DFT code, with a search for lower electronic states, 4 runs (15 to 29 atoms): 21 to 31 s each on one H200.", "HSE06-D3(BJ) single point of a molecule in our DFT code, with a search for lower electronic states (2 atoms): 19 s on 8 vCPUs (AMD EPYC).", "ωB97M-V single point of a molecule in our DFT code, with a search for lower electronic states (2 atoms): 66 s on 8 vCPUs (AMD EPYC).", "r²SCAN+rVV10 single point of a molecule in our DFT code, with a search for lower electronic states, 2 runs (18 to 29 atoms): 47 to 53 s each on 16 vCPUs (AMD EPYC).", "rev-vdW-DF2 single point of a molecule in our DFT code, with a search for lower electronic states, 2 runs (18 to 29 atoms): 28 to 32 s each on 16 vCPUs (AMD EPYC).", "RPBE single point of a molecule in our DFT code, with a search for lower electronic states, 2 runs (18 to 29 atoms): 17 to 19 s each on 16 vCPUs (AMD EPYC).", "ωB97M-V single point of a molecule in our DFT code, with a search for lower electronic states (5 atoms): 17 s on one H100.", "r²SCAN+rVV10 single point of the bulk crystal in our DFT code, with a search for lower electronic states (30 atoms): 32 s on 16 vCPUs (AMD EPYC).", "rev-vdW-DF2 single point of the bulk crystal in our DFT code, with a search for lower electronic states (30 atoms): 13 s on 16 vCPUs (AMD EPYC).", "RPBE single point of the bulk crystal in our DFT code, with a search for lower electronic states (30 atoms): 12 s on 16 vCPUs (AMD EPYC).", "HSE06-D3(BJ) single point of the bulk crystal in our DFT code, with a search for lower electronic states (30 atoms): 26 s on one H200.", "ωB97M-V single point of the bulk crystal in our DFT code, with a search for lower electronic states (30 atoms): 43 s on one H200."]}